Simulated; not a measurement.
{"formula": "Mn(SeO3)2", "space_group": "P2_1/c", "property": "lattice thermal conductivity", "of": {"temperature_K": 300}, "method": {"name": "the phonons' Boltzmann equation with three-phonon, four-phonon and isotope scattering but none by spins, and wave-like tunnelling between branches, on forces from r²SCAN+U", "program": "The DFT code, phono3py 4.13 and FourPhonon 1.3, with our own scripts for the force constants", "known_error": "In our test of r²SCAN near 300 K on 44 crystals that are bonded in three dimensions, it lay typically 13% above single crystals' measured values and 50% above polycrystals', and one in ten was off by a factor of 2. None of those was a metal or a magnet, or held hydrogen."}, "notes": ["The crystal is taken as perfectly ordered, and any mixing of its elements on one kind of site, as in a solid solution, would usually lower the conductivity, and greatly if their masses differ widely.", "The conductivity is a mean over directions, for the perfect lattice as it is at 0 K, whether or not that survives to this temperature.", "The force constants were fitted to the forces in 78 randomly displaced supercells, with Born charges found by perturbation theory with PBEsol+U, on the crystal as relaxed in that, with a U of 3.9 eV on Mn.", "The forces are those of the ferromagnetic state that was calculated, at 0 K. Heat that the spins carry is left out, and so is their scattering of phonons. That scattering would lower the lattice's part, above all where the spins are disordered. In our test at 300 K, MnF₂, MnO and MnTe, and NiO and Fe₂O₃ with a U, came out at 0.7 to 1.4 times their measured conductivities, but Cr₂O₃ at 3.4 times.", "The strongest bonds set the cubic forces' share, which says little of a loosely held atom.", "The carriers' medians are weighted by the heat that each mode carries, and that of the free path needn't be the product of the other two. These medians follow whichever modes still carry the heat, so more scattering can raise them.", "The carriers' speed along a direction is only its part that way, and the figures that name no direction are of the mean.", "Branches are counted from the lowest at each wavevector.", "The phonons' mesh has 385 wavevectors, and a listed mode's share of the heat is that of all its equivalent wavevectors together. The modes nearest Γ also stand for the longer waves that the mesh misses, so their shares, and those of the lowest frequencies, depend on the mesh.", "Tunnelling between branches is in the conductivity, and is left out of the shares of the heat and of the medians.", "The grains' walls are taken to scatter every phonon. The values by axis within one grain have the bulk crystal's tunnelling.", "An element's sites are numbered in the order in which the structure lists them.", "The heat capacity and the diffusivity too are the vibrations' alone.", "Wavevectors q are in the reciprocal axes of the conventional cell.", "The remaining notes are on the crystal's structure and ground state.", "In our tests on oxides, the gap in r²SCAN with a U missed measured ones by 0.5 eV on average, and was about as often too wide as too narrow.", "r²SCAN+U can choose the wrong magnetic order, or give one to a crystal that really has none."], "values": {"conductivity_W_per_m_K": 12, "conductivity_by_axis_W_per_m_K": {"a": 17, "b": 7.3, "c": 12}, "principal_conductivities_W_per_m_K": [7.3, 11, 17], "isotopically_pure_conductivity_W_per_m_K": 12, "conductivity_in_100_nm_grains_W_per_m_K": 6.6, "conductivity_by_axis_within_one_100_nm_grain_W_per_m_K": {"a": 9.8, "b": 4.0, "c": 7.0}, "frequency_below_which_heat_is_carried_in_100_nm_grains_cm-1": {"50%": 74, "90%": 212}, "percent_of_heat_by_the_lowest_three_branches_in_100_nm_grains": 59, "lattice_thermal_diffusivity_mm2_per_s": 5.5, "isochoric_heat_capacity_MJ_per_m3_K": 2.14, "heat_carriers": {"median_free_path_nm": 73, "median_speed_km_per_s": 2.9, "median_lifetime_ps": 23, "percent_of_heat_capacity_that_carries_half_the_heat": 1.3}, "heat_carriers_along_the_best_direction": {"median_speed_km_per_s": 2.4, "median_lifetime_ps": 20, "percent_of_heat_capacity_that_carries_half_the_heat": 1.0}, "heat_carriers_along_the_worst_direction": {"median_speed_km_per_s": 1.8, "median_lifetime_ps": 27, "percent_of_heat_capacity_that_carries_half_the_heat": 0.5}, "frequency_below_which_heat_is_carried_cm-1": {"50%": 54, "90%": 133}, "percent_of_heat_by_frequency_cm-1": {"0 to 25": 13, "25 to 50": 29, "50 to 75": 26, "75 to 100": 13, "100 to 125": 8, "125 to 150": 3, "150 to 175": 2, "175 to 200": 0, "200 to 225": 1, "225 to 250": 1, "over 250": 5}, "percent_of_heat_by_branch": {"1": 28, "2": 23, "3": 22, "4": 6, "5": 4, "6": 3, "7 to 54": 13}, "modes_that_carry_the_most_heat": [{"branch": 3, "at": "q = (1/11, 0, 0)", "equivalent_wavevectors": 2, "frequency_cm-1": 41, "speed_km_per_s": 5.8, "lifetime_ps": 56, "percent_of_heat": 2.5}, {"branch": 2, "at": "q = (0, 1/7, 0)", "equivalent_wavevectors": 2, "frequency_cm-1": 23, "speed_km_per_s": 3.1, "lifetime_ps": 150, "percent_of_heat": 1.9}, {"branch": 3, "at": "q = (1/11, 0, −1/5)", "equivalent_wavevectors": 2, "frequency_cm-1": 40, "speed_km_per_s": 5.4, "lifetime_ps": 45, "percent_of_heat": 1.9}, {"branch": 3, "at": "q = (1/11, 1/7, 0)", "equivalent_wavevectors": 4, "frequency_cm-1": 50, "speed_km_per_s": 4.9, "lifetime_ps": 34, "percent_of_heat": 1.9}, {"branch": 1, "at": "q = (0, 1/7, 1/5)", "equivalent_wavevectors": 4, "frequency_cm-1": 20, "speed_km_per_s": 2.9, "lifetime_ps": 96, "percent_of_heat": 1.8}, {"branch": 3, "at": "q = (1/11, 1/7, −1/5)", "equivalent_wavevectors": 4, "frequency_cm-1": 46, "speed_km_per_s": 4.5, "lifetime_ps": 35, "percent_of_heat": 1.6}, {"branch": 3, "at": "q = (0, 1/7, 0)", "equivalent_wavevectors": 2, "frequency_cm-1": 28, "speed_km_per_s": 3.8, "lifetime_ps": 81, "percent_of_heat": 1.5}, {"branch": 2, "at": "q = (1/11, 0, −1/5)", "equivalent_wavevectors": 2, "frequency_cm-1": 23, "speed_km_per_s": 3.0, "lifetime_ps": 110, "percent_of_heat": 1.5}], "heat_capacity_weighted_anharmonic_linewidth_percent_of_frequency": 1.1, "cubic_forces_at_classical_thermal_displacements_percent_of_harmonic": 14, "four_phonon_percent_of_heat_carrying_phonons_scattering": 6, "tunnelling_percent_of_conductivity": 2}, "structure": {"cell": {"a": 5.074, "b": 6.812, "c": 8.817, "beta": 124.28}, "sites": [["Mn", "2a", 0, 0, 0], ["Se", "4e", 0.3126, 0.1733, 0.7989], ["O", "4e", 0.1946, 0.0863, 0.2451], ["O", "4e", 0.2866, 0.7172, 0.5862], ["O", "4e", 0.2922, 0.1603, 0.9881]], "relaxed_in": "r²SCAN+U (U = 1.7 eV on Mn)", "starting_structure": "a calculated one from the Materials Project"}, "ground_state": {"method": "r²SCAN+U", "program": "dft", "energy_above_hull_meV_per_atom": 0, "magnetic_order": "ferromagnetic"}, "notes_on_the_results": {"notes": ["The direction of the lowest principal value lies along b.", "The conductivity would be 6% higher without four-phonon scattering, and unchanged in the relaxation-time approximation.", "Our own correction for the longest sound waves, which phono3py's mesh samples poorly, gives 13% of the conductivity.", "Tunnelling isn't calculated again for the mean values without four-phonon scattering, with one isotope of each element and in grains, but is held at 0.25 W/(m K).", "By the fitted force constants, the lowest optical mode at Γ is 78 cm⁻¹, with 61% of its kinetic energy on Se and 39% on O (19% on O2 and 17% on O1); and the lowest mode of the waves that double the cell, at q = (0, 1/2, 1/2), is 45 cm⁻¹, with 44% of its kinetic energy on Se, 33% on O (12% on O3 and 11% on O2) and 23% on Mn.", "A separate calculation of its harmonic spectrum, by frozen waves, found no imaginary mode at its own wavevectors."]}, "run_times": {"this_property": ["Drawing of randomly displaced supercells: 2 s on 4 vCPUs (AMD EPYC).", "r²SCAN+U single point, 82 runs (spin-polarised): from 14 s (54 atoms, 4 k-points) to 76 s (90 atoms, 2×2×2 k-mesh) on 16 vCPUs (AMD EPYC), summing to 40 min.", "PBEsol+U single point (18 atoms, 40 k-points, spin-polarised): 15 s on 4 vCPUs (AMD EPYC).", "PBEsol+U single point (18 atoms, 160 k-points, spin-polarised): 9 s on 16 vCPUs (AMD EPYC).", "PBEsol+U relaxation (18 atoms, 40 k-points, spin-polarised, 7 steps): 13 s on 16 vCPUs (AMD EPYC).", "PBEsol+U single point with band energies, 2 runs (18 atoms, 160 k-points, spin-polarised): 14 s (bands at 37 k-points) and 19 s (bands at 92 k-points) on 16 vCPUs (AMD EPYC).", "PBEsol+U DFPT permittivity and Born charges with their ground state (18 atoms, 60 k-points, 360-point k-mesh for the field's response in a reduced basis, spin-polarised): 4.0 min on 16 vCPUs (AMD EPYC).", "phono3py and FourPhonon, phonon Boltzmann transport with three-phonon scattering and randomly sampled four-phonon processes, after a fit of force constants to given forces (18 atoms, 385 three-phonon q-points): 3.8 min on 16 vCPUs (Intel Xeon).", "Together these used 13 vCPU-hours."]}}